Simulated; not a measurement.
{"formula": "Sr2SnS4", "space_group": "Ama2", "property": "point defect", "of": {"defect": "Sr on Sn's site"}, "method": {"name": "HSE06 supercell at one k-point, with the atoms held where r²SCAN+rVV10 left them after a search in PBEsol, and corrected for its size", "program": "VASP 6.6.1, with our DFT code for the band gap and the permittivities, and pydefect 0.10.1 for the correction"}, "notes": ["Charges from +4 to −2 were calculated, in a supercell of 56 atoms whose images lie 12.3 Å apart. There, at one mean-value k-point, away from Γ, VASP relaxed 26 defect structures with PBEsol, and then, with r²SCAN+rVV10, the best at each charge that the defect held. A relaxation stops, often at its first step in the second functional, once it is predicted to gain under 4 meV more in the first or 8 meV in the second, and that gain is counted. One that runs out of steps may have up to 50 meV left. The size correction (after Kumagai and Oba) uses a static permittivity of 10.5 to 11.2 by axis.", "The remaining notes are on the crystal's structure and ground state.", "The gap in r²SCAN+rVV10 is typically 20 to 30% too narrow, by our tests."], "caution": "Some of these results are doubtful; see the notes after them.", "values": {"host_band_gap_eV": 3.61, "stable_charges": [3, 2, 0, -2], "transition_levels": [{"charges": "+3/+2", "above_valence_band_eV": 0.41, "below_conduction_band_eV": 3.2}, {"charges": "+2/0", "above_valence_band_eV": 1.25, "below_conduction_band_eV": 2.36}, {"charges": "0/-2", "above_valence_band_eV": 1.64, "below_conduction_band_eV": 1.96}]}, "structure": {"cell": {"a": 9.981, "b": 10.312, "c": 7.269}, "sites": [["Sr", "4a", 0, 0, 0], ["Sr", "4b", 0.25, 0.1912, 0.4607], ["Sn", "4b", 0.25, 0.2773, 0.9725], ["S", "4b", 0.25, 0.0701, 0.8145], ["S", "4b", 0.25, 0.4396, 0.7378], ["S", "8c", 0.0546, 0.2742, 0.1646]], "relaxed_in": "r²SCAN+rVV10", "starting_structure": "a measured one from the Crystallography Open Database"}, "ground_state": {"method": "r²SCAN+rVV10", "program": "our DFT code", "energy_above_hull_meV_per_atom": 20, "magnetic_order": "none"}, "notes_on_the_results": {"notes": ["VASP then ran HSE06 on eight of the defect's structures and on the perfect cell, with the atoms held. Those are the states that were stable in r²SCAN or might become so, and the hybrid hasn't tested any other charge. The valence-band top is the perfect cell's highest level, moved by r²SCAN's step from its k-point to the true top, and the gap of 3.6 eV is HSE06's by our DFT code. These values leave out spin–orbit coupling, which narrows the ground state's gap by 0.02 eV.", "As the Fermi level rises through the gap, the defect's charge goes from +3 to +2, then 0, then −2. (+3/+2) lies 0.41 eV above the valence-band top and 3.20 eV below the conduction-band bottom. (+2/0) lies 1.25 eV above the valence-band top and 2.36 eV below the conduction-band bottom. It takes more than one electron at once (negative U), and there the charge +1 lies 0.31 eV higher. (0/−2) lies 1.64 eV above the valence-band top and 1.96 eV below the conduction-band bottom. It takes more than one electron at once (negative U), and there the charge −1 lies 0.63 eV higher.", "Counting from the valence-band top, the study from r²SCAN+rVV10's energies, in the same gap, has (+3/+2) at 0.47 eV; (+2/0) at 1.18 eV; (0/−2) at 1.56 eV.", "At a charge of −2, it has 4 S at 2.71 to 2.93 Å, where Sn had 4 S at 2.39 to 2.43 Å. At a charge of 0, it has 6 S at 2.77 to 3.37 Å, where Sn had 4 S at 2.39 to 2.43 Å, and lies 1.7 Å off the site, and 2 S atoms have moved 1.0 to 1.2 Å off their sites, and two S have formed a bond of 2.10 Å. At a charge of +2, it has 5 S at 2.71 to 3.17 Å, where Sn had 4 S at 2.39 to 2.43 Å, and lies 1.7 Å off the site, and 3 S atoms have moved 0.9 to 1.1 Å off their sites, and two S have formed a bond of 2.09 Å. At a charge of +3, with one unpaired electron and 91% of the atoms' spin on two S, it has 5 S at 2.75 to 3.20 Å, where Sn had 4 S at 2.39 to 2.43 Å, and lies 2.0 Å off the site, and 3 S atoms have moved 1.0 to 1.1 Å off their sites, and two S have formed a bond of 2.08 Å.", "At a charge of −2 at least one starting structure didn't settle, or rearranged the whole cell, and is left out.", "At a charge of +3 it has moved so far that it is really an interstitial beside a vacancy. This Sr has no valence electron left to give once the defect's charge is −2, so at 0 and +2 the further holes are on the host's atoms. Only the nearest neighbours are listed, so longer bonds may be left out.", "HSE06 often makes so wide a gap too narrow, by a few tenths of an eV or, in the widest, by over 2 eV, so levels may lie further from one edge or both than is given, and one just inside the true gap may be missed."], "on_the_method": {"known_error": "This sort of defect wasn't checked systematically, but donors' levels deeper than 0.1 eV were 0.3 eV from measured ones on average, and anion vacancies' 0.5 eV."}}, "run_times": {"this_property": ["Our DFT code, r²SCAN single point, 2 runs (14 atoms): 14 s (32 k-points) and 26 s (108 k-points) on 4 vCPUs (AMD EPYC).", "Our DFT code, r²SCAN single point with band energies (14 atoms, 32 k-points, bands at 55 k-points): 16 s on 16 vCPUs (AMD EPYC).", "Our DFT code, r²SCAN single point with band energies (14 atoms, 32 k-points, bands at 15 k-points): 21 s on 4 vCPUs (AMD EPYC).", "Our DFT code, HSE06 single point with band energies (14 atoms, 18 k-points, bands at 2 k-points): 54 s on 16 vCPUs (AMD EPYC).", "Our DFT code, r²SCAN single point with band energies (14 atoms, 63 k-points, bands at 4 k-points): 15 s on 4 vCPUs (AMD EPYC).", "Our DFT code, r²SCAN DFPT Γ-point phonons, permittivity and Born charges with their ground state (14 atoms, 32 k-points, further k-points of its own for the field's response): 35 s on 16 vCPUs (AMD EPYC).", "pydefect, finite-size charge corrections, 41 runs: 2 to 3 s each on 4 vCPUs, summing to 89 s.", "Its runs, timed or not, include those on the perfect crystal, and the semilocal search for the defect's structures."]}}